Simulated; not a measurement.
{"series": "A molecule breaks one of a surface atom's bonds (the etchant: H₂O; the proton's relay: H₂O; the atom's end groups: (OH)₃; the atom's bonds to the solid: 1; the earlier steps: 2 × H₂O; the kind of bond: one to the solid)", "what_changes": "the surface and its site", "about": "These values are gathered from the members' own records, and the series may have further members that aren't given here. A pair of members is compared in the methods that have both. The methods disagree on it if two put it in opposite orders, each by more than any stated margin, and it's otherwise too close to tell if one is within that margin. Signs are counted likewise. A percentage is null where the mean size is within the margin. Agreement between methods doesn't show that they're right.", "quantities": [{"quantity": "the barrier from the lowest earlier minimum on the surface to the saddle, in eV", "methods_and_checks": ["Plane-wave PAW DFT on slabs in the DFT code, with no zero-point terms. A learned potential proposed the structures, r²SCAN+rVV10 converged them, and any other method is a single point on those. Where 17 saddles from the same search were set against experiments, mostly for small molecules on silicon and metals, r²SCAN+rVV10's energy from the gas was off by 0.38 eV on average (70% of their mean size), and too low in 16. Against seven measured activation energies of eliminations from silanes, halodisilanes and germanes in the gas, r²SCAN+rVV10 with zero-point terms was off by 0.18 eV on average (8%), and missed our mark on the changes between like reactions (0.28 eV off, or about 100% of their mean size). On those molecules ωB97M-V (7%) and CCSD(T) (5%) met our marks. The highest step of one atom's removal didn't predict the measured activation energies of eight whole etches of Si and SiO₂, and missed our mark. Three of those, all by halogens or their atoms, had a stage for which no path to a stable product was found, and the other five were off by 0.8 eV on average (about 80%). RPBE has no dispersion term, so can put a state that dispersion binds, as it does a large adsorbed molecule, far too high. The methods' agreement is therefore also counted without it. A value “on a cluster” is a hybrid's on the slab, corrected to the named method on a cluster that is cut from it, and so isn't independent of that hybrid's."], "members": [{"member": "Si(100)-(2×1), with one H on each dimer atom; site 1; (*Si)Si(OH)₃; bond to *Si (a back bond)", "note": "Its own record lists a doubt. Its saddle is very loose, or another motion's. Earlier steps left its group in a pit, and the value includes the relief of any strain there.", "r²SCAN+rVV10": 1.13, "CCSD(T) on a cluster": 1.39, "HSE06-D3(BJ)": 1.21, "rev-vdW-DF2": 1.22, "RPBE": 1.2, "ωB97M-V": 1.28}, {"member": "Si₀.₅Ge₀.₅(100)-(2×1), with one H on each dimer atom; site 1; (*Ge)Ge(OH)₃; bond to *Ge (a back bond)", "note": "Its own record lists a doubt. Earlier steps left its group in a pit, and the value includes the relief of any strain there.", "r²SCAN+rVV10": 1.7, "CCSD(T) on a cluster": 2.04, "HSE06-D3(BJ)": 1.77, "rev-vdW-DF2": 1.7, "RPBE": 1.77, "ωB97M-V": 1.97}, {"member": "α-cristobalite SiO₂(101) with 4.9 single silanols per nm²; site 1; (*O)Si(OH)₃; bond to *O (a back bond)", "note": "Only a later part of the step has a saddle."}], "agreement": {"margin": 0.03, "all methods but CCSD(T) on a cluster and RPBE": {"on_each_member's_sign": {"agree": 2, "disagree": 0}, "on_each_pair's_order": {"agree": 1, "disagree": 0}}, "all methods": {"on_each_member's_sign": {"agree": 2, "disagree": 0}, "on_each_pair's_order": {"agree": 1, "disagree": 0}}, "HSE06-D3(BJ) against r²SCAN+rVV10": {"on_each_member's_sign": {"agree": 2, "disagree": 0}, "on_each_pair's_order": {"agree": 1, "disagree": 0}, "mean_difference": 0.075, "mean_absolute_difference_as_percent_of_the_mean_size": 5.3, "mean_absolute_difference_in_changes_between_members_as_percent_of_their_mean_size": 1.8}, "rev-vdW-DF2 against r²SCAN+rVV10": {"on_each_member's_sign": {"agree": 2, "disagree": 0}, "on_each_pair's_order": {"agree": 1, "disagree": 0}, "mean_difference": 0.045, "mean_absolute_difference_as_percent_of_the_mean_size": 3.2, "mean_absolute_difference_in_changes_between_members_as_percent_of_their_mean_size": 15.8}, "ωB97M-V against r²SCAN+rVV10": {"on_each_member's_sign": {"agree": 2, "disagree": 0}, "on_each_pair's_order": {"agree": 1, "disagree": 0}, "mean_difference": 0.21, "mean_absolute_difference_as_percent_of_the_mean_size": 14.8, "mean_absolute_difference_in_changes_between_members_as_percent_of_their_mean_size": 21.1}, "CCSD(T) on a cluster against r²SCAN+rVV10": {"on_each_member's_sign": {"agree": 2, "disagree": 0}, "on_each_pair's_order": {"agree": 1, "disagree": 0}, "mean_difference": 0.3, "mean_absolute_difference_as_percent_of_the_mean_size": 21.2, "mean_absolute_difference_in_changes_between_members_as_percent_of_their_mean_size": 14.0}, "RPBE against r²SCAN+rVV10": {"on_each_member's_sign": {"agree": 2, "disagree": 0}, "on_each_pair's_order": {"agree": 1, "disagree": 0}, "mean_difference": 0.07, "mean_absolute_difference_as_percent_of_the_mean_size": 4.9, "mean_absolute_difference_in_changes_between_members_as_percent_of_their_mean_size": 0.0}}}, {"quantity": "the largest rise on the whole way from the reactants to the products, any desorption included, in eV", "methods_and_checks": ["Plane-wave PAW DFT on slabs in the DFT code, with no zero-point terms. A learned potential proposed the structures, r²SCAN+rVV10 converged them, and any other method is a single point on those. Where 17 saddles from the same search were set against experiments, mostly for small molecules on silicon and metals, r²SCAN+rVV10's energy from the gas was off by 0.38 eV on average (70% of their mean size), and too low in 16. Against seven measured activation energies of eliminations from silanes, halodisilanes and germanes in the gas, r²SCAN+rVV10 with zero-point terms was off by 0.18 eV on average (8%), and missed our mark on the changes between like reactions (0.28 eV off, or about 100% of their mean size). On those molecules ωB97M-V (7%) and CCSD(T) (5%) met our marks. The highest step of one atom's removal didn't predict the measured activation energies of eight whole etches of Si and SiO₂, and missed our mark. Three of those, all by halogens or their atoms, had a stage for which no path to a stable product was found, and the other five were off by 0.8 eV on average (about 80%). RPBE has no dispersion term, so can put a state that dispersion binds, as it does a large adsorbed molecule, far too high. The methods' agreement is therefore also counted without it. A value “on a cluster” is a hybrid's on the slab, corrected to the named method on a cluster that is cut from it, and so isn't independent of that hybrid's."], "members": [{"member": "Si(100)-(2×1), with one H on each dimer atom; site 1; (*Si)Si(OH)₃; bond to *Si (a back bond)", "note": "Its own record lists a doubt. Its saddle is very loose, or another motion's. Earlier steps left its group in a pit, and the value includes the relief of any strain there.", "r²SCAN+rVV10": 1.13, "CCSD(T) on a cluster": 1.39, "HSE06-D3(BJ)": 1.21, "rev-vdW-DF2": 1.22, "RPBE": 1.2, "ωB97M-V": 1.28}, {"member": "Si₀.₅Ge₀.₅(100)-(2×1), with one H on each dimer atom; site 1; (*Ge)Ge(OH)₃; bond to *Ge (a back bond)", "note": "Its own record lists a doubt. Earlier steps left its group in a pit, and the value includes the relief of any strain there.", "r²SCAN+rVV10": 1.7, "CCSD(T) on a cluster": 2.04, "HSE06-D3(BJ)": 1.77, "rev-vdW-DF2": 1.7, "RPBE": 1.77, "ωB97M-V": 1.97}, {"member": "α-cristobalite SiO₂(101) with 4.9 single silanols per nm²; site 1; (*O)Si(OH)₃; bond to *O (a back bond)", "note": "Only a later part of the step has a saddle."}], "agreement": {"margin": 0.03, "all methods but CCSD(T) on a cluster and RPBE": {"on_each_member's_sign": {"agree": 2, "disagree": 0}, "on_each_pair's_order": {"agree": 1, "disagree": 0}}, "all methods": {"on_each_member's_sign": {"agree": 2, "disagree": 0}, "on_each_pair's_order": {"agree": 1, "disagree": 0}}, "HSE06-D3(BJ) against r²SCAN+rVV10": {"on_each_member's_sign": {"agree": 2, "disagree": 0}, "on_each_pair's_order": {"agree": 1, "disagree": 0}, "mean_difference": 0.075, "mean_absolute_difference_as_percent_of_the_mean_size": 5.3, "mean_absolute_difference_in_changes_between_members_as_percent_of_their_mean_size": 1.8}, "rev-vdW-DF2 against r²SCAN+rVV10": {"on_each_member's_sign": {"agree": 2, "disagree": 0}, "on_each_pair's_order": {"agree": 1, "disagree": 0}, "mean_difference": 0.045, "mean_absolute_difference_as_percent_of_the_mean_size": 3.2, "mean_absolute_difference_in_changes_between_members_as_percent_of_their_mean_size": 15.8}, "ωB97M-V against r²SCAN+rVV10": {"on_each_member's_sign": {"agree": 2, "disagree": 0}, "on_each_pair's_order": {"agree": 1, "disagree": 0}, "mean_difference": 0.21, "mean_absolute_difference_as_percent_of_the_mean_size": 14.8, "mean_absolute_difference_in_changes_between_members_as_percent_of_their_mean_size": 21.1}, "CCSD(T) on a cluster against r²SCAN+rVV10": {"on_each_member's_sign": {"agree": 2, "disagree": 0}, "on_each_pair's_order": {"agree": 1, "disagree": 0}, "mean_difference": 0.3, "mean_absolute_difference_as_percent_of_the_mean_size": 21.2, "mean_absolute_difference_in_changes_between_members_as_percent_of_their_mean_size": 14.0}, "RPBE against r²SCAN+rVV10": {"on_each_member's_sign": {"agree": 2, "disagree": 0}, "on_each_pair's_order": {"agree": 1, "disagree": 0}, "mean_difference": 0.07, "mean_absolute_difference_as_percent_of_the_mean_size": 4.9, "mean_absolute_difference_in_changes_between_members_as_percent_of_their_mean_size": 0.0}}}, {"quantity": "the saddle's energy from the gas, in eV", "methods_and_checks": ["Plane-wave PAW DFT on slabs in the DFT code, with no zero-point terms. A learned potential proposed the structures, r²SCAN+rVV10 converged them, and any other method is a single point on those. Where 17 saddles from the same search were set against experiments, mostly for small molecules on silicon and metals, r²SCAN+rVV10's energy from the gas was off by 0.38 eV on average (70% of their mean size), and too low in 16. Against seven measured activation energies of eliminations from silanes, halodisilanes and germanes in the gas, r²SCAN+rVV10 with zero-point terms was off by 0.18 eV on average (8%), and missed our mark on the changes between like reactions (0.28 eV off, or about 100% of their mean size). On those molecules ωB97M-V (7%) and CCSD(T) (5%) met our marks. The highest step of one atom's removal didn't predict the measured activation energies of eight whole etches of Si and SiO₂, and missed our mark. Three of those, all by halogens or their atoms, had a stage for which no path to a stable product was found, and the other five were off by 0.8 eV on average (about 80%). RPBE has no dispersion term, so can put a state that dispersion binds, as it does a large adsorbed molecule, far too high. The methods' agreement is therefore also counted without it. A value “on a cluster” is a hybrid's on the slab, corrected to the named method on a cluster that is cut from it, and so isn't independent of that hybrid's."], "members": [{"member": "Si(100)-(2×1), with one H on each dimer atom; site 1; (*Si)Si(OH)₃; bond to *Si (a back bond)", "note": "Its own record lists a doubt. Its saddle is very loose, or another motion's. Earlier steps left its group in a pit, and the value includes the relief of any strain there.", "r²SCAN+rVV10": 0.11, "CCSD(T) on a cluster": 0.45, "HSE06-D3(BJ)": 0.23, "rev-vdW-DF2": 0.24, "RPBE": 0.75, "ωB97M-V": 0.33}, {"member": "Si₀.₅Ge₀.₅(100)-(2×1), with one H on each dimer atom; site 1; (*Ge)Ge(OH)₃; bond to *Ge (a back bond)", "note": "Its own record lists a doubt. Earlier steps left its group in a pit, and the value includes the relief of any strain there.", "r²SCAN+rVV10": 0.69, "CCSD(T) on a cluster": 1.13, "HSE06-D3(BJ)": 0.8, "rev-vdW-DF2": 0.73, "RPBE": 1.25, "ωB97M-V": 1.05}, {"member": "α-cristobalite SiO₂(101) with 4.9 single silanols per nm²; site 1; (*O)Si(OH)₃; bond to *O (a back bond)", "note": "Only a later part of the step has a saddle."}], "agreement": {"margin": 0.03, "all methods but CCSD(T) on a cluster and RPBE": {"on_each_member's_sign": {"agree": 2, "disagree": 0}, "on_each_pair's_order": {"agree": 1, "disagree": 0}}, "all methods": {"on_each_member's_sign": {"agree": 2, "disagree": 0}, "on_each_pair's_order": {"agree": 1, "disagree": 0}}, "HSE06-D3(BJ) against r²SCAN+rVV10": {"on_each_member's_sign": {"agree": 2, "disagree": 0}, "on_each_pair's_order": {"agree": 1, "disagree": 0}, "mean_difference": 0.115, "mean_absolute_difference_as_percent_of_the_mean_size": 28.8, "mean_absolute_difference_in_changes_between_members_as_percent_of_their_mean_size": 1.7}, "rev-vdW-DF2 against r²SCAN+rVV10": {"on_each_member's_sign": {"agree": 2, "disagree": 0}, "on_each_pair's_order": {"agree": 1, "disagree": 0}, "mean_difference": 0.085, "mean_absolute_difference_as_percent_of_the_mean_size": 21.3, "mean_absolute_difference_in_changes_between_members_as_percent_of_their_mean_size": 15.5}, "ωB97M-V against r²SCAN+rVV10": {"on_each_member's_sign": {"agree": 2, "disagree": 0}, "on_each_pair's_order": {"agree": 1, "disagree": 0}, "mean_difference": 0.29, "mean_absolute_difference_as_percent_of_the_mean_size": 72.5, "mean_absolute_difference_in_changes_between_members_as_percent_of_their_mean_size": 24.1}, "CCSD(T) on a cluster against r²SCAN+rVV10": {"on_each_member's_sign": {"agree": 2, "disagree": 0}, "on_each_pair's_order": {"agree": 1, "disagree": 0}, "mean_difference": 0.39, "mean_absolute_difference_as_percent_of_the_mean_size": 97.5, "mean_absolute_difference_in_changes_between_members_as_percent_of_their_mean_size": 17.2}, "RPBE against r²SCAN+rVV10": {"on_each_member's_sign": {"agree": 2, "disagree": 0}, "on_each_pair's_order": {"agree": 1, "disagree": 0}, "mean_difference": 0.6, "mean_absolute_difference_as_percent_of_the_mean_size": 150.0, "mean_absolute_difference_in_changes_between_members_as_percent_of_their_mean_size": 13.8}}}, {"quantity": "the adsorption energy, in eV", "methods_and_checks": ["Plane-wave PAW DFT on slabs in the DFT code, with no zero-point terms. A learned potential proposed the structures, r²SCAN+rVV10 converged them, and any other method is a single point on those. Where 17 saddles from the same search were set against experiments, mostly for small molecules on silicon and metals, r²SCAN+rVV10's energy from the gas was off by 0.38 eV on average (70% of their mean size), and too low in 16. Against seven measured activation energies of eliminations from silanes, halodisilanes and germanes in the gas, r²SCAN+rVV10 with zero-point terms was off by 0.18 eV on average (8%), and missed our mark on the changes between like reactions (0.28 eV off, or about 100% of their mean size). On those molecules ωB97M-V (7%) and CCSD(T) (5%) met our marks. The highest step of one atom's removal didn't predict the measured activation energies of eight whole etches of Si and SiO₂, and missed our mark. Three of those, all by halogens or their atoms, had a stage for which no path to a stable product was found, and the other five were off by 0.8 eV on average (about 80%). RPBE has no dispersion term, so can put a state that dispersion binds, as it does a large adsorbed molecule, far too high. The methods' agreement is therefore also counted without it. A value “on a cluster” is a hybrid's on the slab, corrected to the named method on a cluster that is cut from it, and so isn't independent of that hybrid's."], "members": [{"member": "Si(100)-(2×1), with one H on each dimer atom; site 1; (*Si)Si(OH)₃; bond to *Si (a back bond)", "note": "Its own record lists a doubt. Earlier steps left its group in a pit, and the value includes the relief of any strain there.", "r²SCAN+rVV10": -1.03, "CCSD(T) on a cluster": -0.93, "HSE06-D3(BJ)": -0.98, "rev-vdW-DF2": -0.98, "RPBE": -0.45, "ωB97M-V": -0.95}, {"member": "Si₀.₅Ge₀.₅(100)-(2×1), with one H on each dimer atom; site 1; (*Ge)Ge(OH)₃; bond to *Ge (a back bond)", "note": "Its own record lists a doubt. Earlier steps left its group in a pit, and the value includes the relief of any strain there.", "r²SCAN+rVV10": -1.01, "CCSD(T) on a cluster": -0.92, "HSE06-D3(BJ)": -0.97, "rev-vdW-DF2": -0.97, "RPBE": -0.52, "ωB97M-V": -0.92}, {"member": "α-cristobalite SiO₂(101) with 4.9 single silanols per nm²; site 1; (*O)Si(OH)₃; bond to *O (a back bond)", "note": "Its own record lists a doubt. Its path starts with one bond already parted, for which no saddle was located.", "r²SCAN+rVV10": -1.53, "CCSD(T) on a cluster": -1.35, "HSE06-D3(BJ)": -1.45, "rev-vdW-DF2": -1.43, "RPBE": -0.74, "ωB97M-V": -1.36}], "agreement": {"margin": 0.03, "all methods but CCSD(T) on a cluster and RPBE": {"on_each_member's_sign": {"agree": 3, "disagree": 0}, "on_each_pair's_order": {"agree": 2, "disagree": 0, "too_close_to_tell": 1}}, "all methods": {"on_each_member's_sign": {"agree": 3, "disagree": 0}, "on_each_pair's_order": {"agree": 2, "disagree": 0, "too_close_to_tell": 1}}, "HSE06-D3(BJ) against r²SCAN+rVV10": {"on_each_member's_sign": {"agree": 3, "disagree": 0}, "on_each_pair's_order": {"agree": 2, "disagree": 0, "too_close_to_tell": 1}, "mean_difference": 0.0567, "mean_absolute_difference_as_percent_of_the_mean_size": 4.8, "mean_absolute_difference_in_changes_between_members_as_percent_of_their_mean_size": 7.7}, "rev-vdW-DF2 against r²SCAN+rVV10": {"on_each_member's_sign": {"agree": 3, "disagree": 0}, "on_each_pair's_order": {"agree": 2, "disagree": 0, "too_close_to_tell": 1}, "mean_difference": 0.0633, "mean_absolute_difference_as_percent_of_the_mean_size": 5.3, "mean_absolute_difference_in_changes_between_members_as_percent_of_their_mean_size": 11.5}, "ωB97M-V against r²SCAN+rVV10": {"on_each_member's_sign": {"agree": 3, "disagree": 0}, "on_each_pair's_order": {"agree": 2, "disagree": 0, "too_close_to_tell": 1}, "mean_difference": 0.113, "mean_absolute_difference_as_percent_of_the_mean_size": 9.5, "mean_absolute_difference_in_changes_between_members_as_percent_of_their_mean_size": 17.3}, "CCSD(T) on a cluster against r²SCAN+rVV10": {"on_each_member's_sign": {"agree": 3, "disagree": 0}, "on_each_pair's_order": {"agree": 2, "disagree": 0, "too_close_to_tell": 1}, "mean_difference": 0.123, "mean_absolute_difference_as_percent_of_the_mean_size": 10.4, "mean_absolute_difference_in_changes_between_members_as_percent_of_their_mean_size": 17.3}, "RPBE against r²SCAN+rVV10": {"on_each_member's_sign": {"agree": 3, "disagree": 0}, "on_each_pair's_order": {"agree": 2, "disagree": 0, "too_close_to_tell": 1}, "mean_difference": 0.62, "mean_absolute_difference_as_percent_of_the_mean_size": 52.1, "mean_absolute_difference_in_changes_between_members_as_percent_of_their_mean_size": 57.7}}}, {"quantity": "the reaction energy, in eV", "methods_and_checks": ["Plane-wave PAW DFT on slabs in the DFT code, with no zero-point terms. A learned potential proposed the structures, r²SCAN+rVV10 converged them, and any other method is a single point on those. Where 17 saddles from the same search were set against experiments, mostly for small molecules on silicon and metals, r²SCAN+rVV10's energy from the gas was off by 0.38 eV on average (70% of their mean size), and too low in 16. Against seven measured activation energies of eliminations from silanes, halodisilanes and germanes in the gas, r²SCAN+rVV10 with zero-point terms was off by 0.18 eV on average (8%), and missed our mark on the changes between like reactions (0.28 eV off, or about 100% of their mean size). On those molecules ωB97M-V (7%) and CCSD(T) (5%) met our marks. The highest step of one atom's removal didn't predict the measured activation energies of eight whole etches of Si and SiO₂, and missed our mark. Three of those, all by halogens or their atoms, had a stage for which no path to a stable product was found, and the other five were off by 0.8 eV on average (about 80%). RPBE has no dispersion term, so can put a state that dispersion binds, as it does a large adsorbed molecule, far too high. The methods' agreement is therefore also counted without it. A value “on a cluster” is a hybrid's on the slab, corrected to the named method on a cluster that is cut from it, and so isn't independent of that hybrid's."], "members": [{"member": "Si(100)-(2×1), with one H on each dimer atom; site 1; (*Si)Si(OH)₃; bond to *Si (a back bond)", "note": "Its own record lists a doubt. Earlier steps left its group in a pit, and the value includes the relief of any strain there.", "r²SCAN+rVV10": -1.1, "CCSD(T) on a cluster": -1.1, "HSE06-D3(BJ)": -0.88, "rev-vdW-DF2": -0.99, "RPBE": -1.63, "ωB97M-V": -1.09}, {"member": "Si₀.₅Ge₀.₅(100)-(2×1), with one H on each dimer atom; site 1; (*Ge)Ge(OH)₃; bond to *Ge (a back bond)", "note": "Its own record lists a doubt. Earlier steps left its group in a pit, and the value includes the relief of any strain there.", "r²SCAN+rVV10": 0.24, "CCSD(T) on a cluster": 0.22, "HSE06-D3(BJ)": 0.39, "rev-vdW-DF2": 0.33, "RPBE": -0.36, "ωB97M-V": 0.26}, {"member": "α-cristobalite SiO₂(101) with 4.9 single silanols per nm²; site 1; (*O)Si(OH)₃; bond to *O (a back bond)", "note": "Its own record lists a doubt. It's to the lowest product found. The path's own is +0.74 eV in r²SCAN+rVV10.", "r²SCAN+rVV10": 0.66, "CCSD(T) on a cluster": 0.65, "HSE06-D3(BJ)": 0.7, "rev-vdW-DF2": 0.58, "RPBE": -0.14, "ωB97M-V": 0.63}], "agreement": {"margin": 0.03, "all methods but CCSD(T) on a cluster and RPBE": {"on_each_member's_sign": {"agree": 3, "disagree": 0}, "on_each_pair's_order": {"agree": 3, "disagree": 0}}, "all methods": {"on_each_member's_sign": {"agree": 1, "disagree": 2}, "on_each_pair's_order": {"agree": 3, "disagree": 0}}, "HSE06-D3(BJ) against r²SCAN+rVV10": {"on_each_member's_sign": {"agree": 3, "disagree": 0}, "on_each_pair's_order": {"agree": 3, "disagree": 0}, "mean_difference": 0.137, "mean_absolute_difference_as_percent_of_the_mean_size": 20.5, "mean_absolute_difference_in_changes_between_members_as_percent_of_their_mean_size": 10.2}, "rev-vdW-DF2 against r²SCAN+rVV10": {"on_each_member's_sign": {"agree": 3, "disagree": 0}, "on_each_pair's_order": {"agree": 3, "disagree": 0}, "mean_difference": 0.04, "mean_absolute_difference_as_percent_of_the_mean_size": 14.0, "mean_absolute_difference_in_changes_between_members_as_percent_of_their_mean_size": 10.8}, "ωB97M-V against r²SCAN+rVV10": {"on_each_member's_sign": {"agree": 3, "disagree": 0}, "on_each_pair's_order": {"agree": 3, "disagree": 0}, "mean_difference": 0.0, "mean_absolute_difference_as_percent_of_the_mean_size": 3.0, "mean_absolute_difference_in_changes_between_members_as_percent_of_their_mean_size": 2.8}, "CCSD(T) on a cluster against r²SCAN+rVV10": {"on_each_member's_sign": {"agree": 3, "disagree": 0}, "on_each_pair's_order": {"agree": 3, "disagree": 0}, "mean_difference": -0.01, "mean_absolute_difference_as_percent_of_the_mean_size": 1.5, "mean_absolute_difference_in_changes_between_members_as_percent_of_their_mean_size": 1.1}, "RPBE against r²SCAN+rVV10": {"on_each_member's_sign": {"agree": 1, "disagree": 2}, "on_each_pair's_order": {"agree": 3, "disagree": 0}, "mean_difference": -0.643, "mean_absolute_difference_as_percent_of_the_mean_size": 96.5, "mean_absolute_difference_in_changes_between_members_as_percent_of_their_mean_size": 15.3}}}]}